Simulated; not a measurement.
{"formula": "Tl2Pt2O7", "space_group": "Fd-3m", "property": "orbital make-up of the electronic states", "method": {"name": "r²SCAN, with Löwdin's projections of the states", "program": "our DFT code", "known_error": "In our tests on 61 crystals, our DFT code and VASP agreed within 0.05 eV on a centre and 1 point on a share nine times in ten, but another choice of orbitals often changes a share by 10 to 60% of itself, and typically moves a centre by 0.1 eV, or by 0.3 for an early metal's d and 0.7 for a metal's p."}, "notes": ["Our DFT code projects the states on free atoms' orbitals, made orthogonal by Löwdin's method, and our own script averages over energy, so counts and shares are approximate.", "A shell's centre is the mean energy of the middle 80% of its filled states, over all its element's atoms, and its marks are the means around their 10% and 90% points. Its count includes its share of the bonds, so a formally empty shell has one too.", "What a shell has below the lowest energy that is counted, as in the 2s bands of N, O and F, is left out, so its count can be short.", "Energies are from the valence-band top, and states are counted down to −12 eV, or −17 for Tl 6s. A shell may have gaps between its marks, so its centre is a mean and needn't be a level. Weight in a distant band can pull a mark far out, and the centre too.", "The shares of the highest filled and the lowest empty state are means over any states that are degenerate with them. Those within 0.3 eV can differ, since a flatter band nearby can outweigh that state.", "The rest of the states lies in shells that aren't named, such as most elements' outer s, or in no orbital, as between the atoms. Most metals' empty p shells aren't projected on, so their neighbours' counts and shares take in part of that weight.", "These states are calculated without spin–orbit coupling, which would split Pt 5d and Tl 6p.", "The remaining notes are on the crystal's structure and ground state.", "With spin–orbit coupling a gap in r²SCAN is usually too narrow, so it needn't be nearer the real one than the gap without."], "caution": "The crystal's structure or ground state is in some doubt; see the notes after the results.", "structure": {"origin_choice": 2, "cell": {"a": 10.188}, "sites": [["Tl", "16c", 0, 0, 0], ["Pt", "16d", 0.5, 0.5, 0.5], ["O", "8a", 0.125, 0.125, 0.125], ["O", "48f", 0.4153, 0.125, 0.125]], "relaxed_in": "r²SCAN", "starting_structure": "a calculated one from the Materials Project"}, "values": {"filled_shells": {"Tl 6s": {"electrons_per_atom": 0.9, "centre_eV": -5.5, "lower_mark_eV": -7.3, "upper_mark_eV": -1.8}, "Tl 6p": {"electrons_per_atom": 0.7, "centre_eV": -3.71, "lower_mark_eV": -7.0, "upper_mark_eV": -0.7}, "Pt 5d": {"electrons_per_atom": 7.6, "centre_eV": -3.77, "lower_mark_eV": -7.2, "upper_mark_eV": -0.6}, "O 2p": {"electrons_per_atom": 4.9, "centre_eV": -3.67, "lower_mark_eV": -7.1, "upper_mark_eV": -0.9}}, "shares_within_0.3_eV_of_the_valence_band_top_percent": {"O 2p": 54, "Pt 5d": 37, "Tl 6s": 3, "Tl 6p": 2, "the rest": 4}, "shares_within_0.3_eV_of_the_conduction_band_bottom_percent": {"Tl 6s": 31, "O 2p": 31, "Pt 5d": 12, "Tl 6p": 1, "the rest": 25}, "shares_of_the_highest_filled_state_percent": {"O 2p": 60, "Pt 5d": 30, "Tl 6s": 5, "the rest": 5}, "shares_of_the_lowest_empty_state_percent": {"Tl 6s": 30, "O 2p": 26, "Pt 5d": 14, "the rest": 29}}, "ground_state": {"method": "r²SCAN", "program": "our DFT code", "energy_above_hull_meV_per_atom": 0, "magnetic_order": "none"}, "notes_on_the_results": {"notes": ["The remaining notes are on the crystal's structure and ground state.", "In our tests on compounds of Rh, Ir, Pd, Pt or Au with oxygen or a halogen, so narrow a gap in r²SCAN was typically 45 to 65% narrower than HSE06's, which may itself be too wide."]}, "run_times": {"this_property": ["Our DFT code, r²SCAN single point with density of states (22 atoms, 5×5×5 k-mesh, 10×10×10 k-mesh for the density of states): 12 s on 16 vCPUs (AMD EPYC)."]}}